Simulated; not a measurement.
{"formula": "La8Co3Rh2", "space_group": "C2/m", "property": "plasma frequency and Fermi velocity", "method": {"name": "r²SCAN", "program": "The DFT code and BoltzTraP2 26.3.1", "known_error": "In our tests on 28 metals, its plasma frequencies missed the measured ones by 13% in the median and were mostly too high, most of all in the magnets Fe and FeSn, at 1.7 and 2.6 times the measured."}, "notes": ["BoltzTraP2 interpolated the bands from 1166 irreducible k-points. The sums over the Fermi surface are at 300 K, without spin–orbit coupling. The plasma frequency is Drude's, unscreened. All electrons are taken to have one mean free path λ, which isn't calculated. Correlations that make electrons heavier are left out.", "The remaining notes are on the crystal's structure and ground state.", "r²SCAN puts the magnetic metals Cr, Fe and Co too low in energy beside many of their compounds, so one that has been made can seem unstable, most of all where that element is among its competing phases."], "structure": {"cell": {"a": 13.1, "b": 8.351, "c": 6.907, "beta": 90.57}, "sites": [["La", "4i", 0.1091, 0, 0.6754], ["La", "4i", 0.3901, 0, 0.3438], ["La", "8j", 0.1282, 0.2432, 0.1665], ["Co", "2a", 0, 0, 0], ["Co", "4h", 0, 0.2644, 0.5], ["Rh", "4i", 0.2546, 0, 0.0089]], "relaxed_in": "r²SCAN", "starting_structure": "a calculated one from the Alexandria database"}, "values": {"plasma_frequency_eV": 2.41, "rms_fermi_velocity_1e5_m_per_s": 3.15, "resistivity_times_mean_free_path_1e-16_ohm_m2": 28.6, "lowest_plasma_frequency_eV": 2.3, "highest_plasma_frequency_eV": 2.55, "resistivity_times_mean_free_path_along_best_axis_1e-16_ohm_m2": 26.0, "resistivity_times_mean_free_path_along_worst_axis_1e-16_ohm_m2": 30.1}, "ground_state": {"method": "r²SCAN", "program": "dft", "energy_above_hull_meV_per_atom": 120, "magnetic_order": "none"}, "notes_on_the_results": {"notes": ["The plasma frequency is 2.55 eV at 13° from c, 2.37 along b and 2.30 at 13° from the normal to the bc plane, with a root mean square of 2.41. On their own k-mesh, these sums have 0.65 states per eV and atom at the Fermi level.", "The resistivity times λ is 26.0 × 10⁻¹⁶ Ω m² at 17° from c, 30.0 along b and 30.1 at 17° from the normal to the bc plane, with a harmonic mean of 28.6."]}, "run_times": {"this_property": ["r²SCAN single point with band energies, 8 runs (13 atoms, 120 k-points): from 23 s (bands at 60 k-points) to 70 s (bands at 320 k-points) on 16 vCPUs (AMD EPYC), summing to 7.1 min.", "BoltzTraP2, band interpolation and Boltzmann transport, 4 runs (13 atoms, 8 bands): from 2 s (60 irreducible k-points) to 6 s (1,166 irreducible k-points) on 4 vCPUs (AMD EPYC), summing to 12 s.", "Together these used 1.9 vCPU-hours."]}}